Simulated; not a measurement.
{"material": "amorphous SiO₂/largely crystalline HfO₂ with an oxide layer of 50% Be and 50% In", "family": "dipole layers between amorphous silica and largely crystalline hafnia", "design": {"dopant": "Be", "codopant": "In", "share": 50}, "added_cations_1e14_per_cm2": {"Be": 3.63, "In": 3.63}, "method": "Learned potentials made this structure. NEP89 quenched the two films, and PET-MAD relaxed them, and then, with every mass set to 25 u, melted the middle of the stack at 5000 K, held it at 3200 K for 4.5 ps, cooled it to 1400 K in 9 ps and then to 100 K, and relaxed it. r²SCAN at 500 eV (PAW, Γ point, dipole correction) then relaxed it for up to 12 steps, towards 0.12 eV/Å. Atoms tagged 0 stayed where the potentials put them, and those tagged 2 moved as one body. The undoped stacks' and crystalline oxides' values were calculated beforehand in the DFT code, with the same PAW files. A threshold shift is the vacuum step of a blank, which is the same stack with a layer of HfO₂, less this stack's.", "check_against_measurements": "This method missed its check: for six elements, differences between mean shifts were 0.32 V off, where 0.25 was allowed and predicting no change gives 0.44. That supports a large change's direction, and not its size. The other quantities are unchecked. No measured shift was compared for Be. No measured shift was compared for In.", "limits": "There is no silicon channel, gate metal or fixed charge, and the layer was put at the interface by hand. The potentials have no explicit long-range electrostatics. PET-MAD's energies favour large dipoles more than r²SCAN's do, so it probably exaggerates differences between layers. The slab's free faces can set its gap. The melt's height is fixed by an assumed volume for each oxide, which the added thickness mostly repeats.", "note": "This is one small glass. Its step scatters from glass to glass by 0.6 to 1.2 V, depending on the layer, so only the mean of many is a prediction. A state's shares are as the DFT code divides it among the atoms, and another division would give other shares.", "zero_of_the_shifts": "The blank only adds HfO₂ to HfO₂, which should shift nothing, yet its vacuum step lies 0.26 ± 0.05 V from that of the stack with no layer, for an unknown cause. So the zero of these shifts is unsure by about that much, and those from the blank were mostly more negative than the measured ones. This layer's mean shift is negative from the blank and positive from the stack with no layer, so the calculation doesn't show which way it moves a threshold.", "threshold_shift_of_all_cells_V": {"mean": -0.078, "standard_error": 0.077, "cells": 125, "mean_from_the_stack_with_no_layer": 0.182}, "r2SCAN": {"vacuum_step_hafnia_less_silica_eV": -0.568, "slab_gap_eV": 3.442, "highest_filled_state_shares": {"O": 0.95, "Si": 0.0, "Hf": 0.04, "Be": 0.0, "In": 0.0}, "lowest_empty_state_shares": {"O": 0.56, "Si": 0.02, "Hf": 0.06, "Be": 0.02, "In": 0.35}, "threshold_shift_V": -0.815, "largest_force_left_eV_per_angstrom": 0.059, "dopants": {"Be": {"effective_coordination_number": 3.21, "oxygen_bond_angstrom": 1.569, "share_of_its_oxygens_on_Si": 0.27, "share_of_its_oxygens_on_Hf": 0.82}, "In": {"effective_coordination_number": 4.67, "oxygen_bond_angstrom": 2.142, "share_of_its_oxygens_on_Si": 0.0, "share_of_its_oxygens_on_Hf": 1.0}}, "Si_O_Si_bridges": 45, "oxygens_on_one_Si": 6, "O_O_bonds": 0}, "structure_from_the_learned_potentials": {"cell_angstrom": [10.5, 10.5, 28.0], "elements": "O O O O O O O O Si O Si O O O Si O Si O O Si O Si O O Si Si Si O O O Si O O O Si O Si O O O Si O O O O O O O O Si Si Si Si O Si O O O O Si O O Si O Si O Si O O O Si Si Hf O O Hf Hf O O O O Hf O O O O O Hf O Hf O O O O Hf O O Hf O Hf O Hf O O O O O O Hf O O O O Hf Hf Hf O Hf O O Hf O O O Hf O Hf O O O Hf Hf O O Hf O Hf O O O Hf O Hf O O Be In Be O O O In O In O In Be O O O Be O", "tags": "001010101101101100101000000111100101010101101000101000101111001110101011212122221212212111121121211212122211222212112122112122122122112111121211111111111111111111", "positions_angstrom": [[5.346, 7.885, 5.425], [6.791, 5.822, 5.826], [7.995, 1.745, 12.346], [0.037, 2.566, 6.641], [6.276, 6.222, 12.262], [3.437, 4.273, 8.06], [8.708, 5.131, 12.17], [1.665, 0.792, 5.673], [6.45, 7.76, 12.756], [6.802, 1.927, 10.002], [1.586, 2.216, 6.435], [7.342, 4.988, 9.931], [9.278, 7.778, 9.921], [2.336, 8.826, 7.171], [7.921, 0.912, 9.41], [1.732, 3.401, 9.892], [7.77, 0.373, 6.274], [4.191, 5.452, 5.802], [6.384, 3.746, 11.975], [1.474, 7.513, 7.648], [5.238, 1.475, 12.063], [8.383, 5.905, 6.095], [7.542, 0.557, 7.869], [5.347, 9.317, 7.622], [9.937, 8.491, 5.885], [5.214, 8.133, 8.736], [2.143, 9.734, 5.81], [1.61, 4.608, 12.312], [5.221, 8.664, 12.213], [4.034, 8.268, 9.805], [9.532, 1.546, 11.688], [5.153, 6.782, 7.821], [8.458, 3.424, 7.96], [2.76, 7.96, 12.088], [2.932, 2.97, 8.875], [3.441, 10.357, 11.171], [5.375, 6.476, 6.224], [9.424, 6.715, 14.295], [8.534, 5.994, 7.72], [0.411, 6.793, 11.726], [9.028, 3.075, 6.462], [9.362, 6.084, 17.077], [9.933, 5.229, 9.635], [8.937, 9.77, 5.975], [7.804, 8.238, 11.998], [9.098, 7.178, 5.348], [3.725, 9.862, 5.369], [1.899, 6.135, 6.868], [9.343, 1.468, 10.035], [8.52, 4.809, 8.831], [3.876, 8.816, 11.329], [2.922, 4.879, 6.629], [5.168, 9.394, 5.993], [10.449, 7.977, 7.34], [7.899, 8.456, 10.387], [0.84, 8.941, 5.106], [6.598, 7.922, 9.582], [2.587, 2.153, 12.047], [7.822, 10.029, 10.205], [1.432, 7.526, 12.844], [6.382, 10.398, 5.56], [2.355, 1.893, 7.822], [10.486, 6.703, 10.114], [3.989, 2.17, 9.823], [6.605, 2.208, 11.589], [8.192, 1.866, 5.766], [3.818, 1.418, 11.271], [2.261, 3.598, 5.837], [1.314, 7.149, 9.243], [8.988, 4.465, 5.611], [1.507, 3.269, 11.493], [7.235, 5.068, 11.584], [3.83, 2.361, 22.469], [8.691, 1.622, 16.827], [2.541, 4.114, 22.839], [5.288, 7.653, 17.726], [1.164, 4.113, 21.369], [0.042, 9.363, 21.072], [7.822, 5.856, 20.878], [7.816, 9.358, 20.878], [9.207, 9.251, 16.994], [3.827, 9.361, 22.469], [9.15, 3.91, 18.671], [5.295, 5.862, 21.071], [4.981, 7.611, 22.89], [6.681, 9.137, 17.209], [2.568, 9.361, 20.886], [5.539, 4.349, 17.443], [3.295, 2.015, 16.645], [7.512, 9.512, 15.414], [1.364, 0.588, 19.168], [7.786, 7.61, 22.83], [4.132, 9.265, 17.149], [3.832, 7.612, 19.087], [1.164, 7.614, 21.371], [6.628, 7.63, 19.275], [2.536, 0.611, 22.84], [2.748, 9.44, 18.742], [1.344, 7.504, 19.202], [3.832, 5.861, 22.467], [6.691, 0.509, 19.228], [6.416, 4.113, 21.364], [0.5, 0.72, 15.241], [10.227, 7.614, 22.894], [4.983, 4.112, 22.891], [2.538, 7.614, 22.842], [4.26, 5.977, 17.166], [1.605, 6.268, 16.917], [9.075, 9.361, 22.462], [2.572, 5.865, 20.885], [0.045, 2.364, 21.073], [5.291, 9.364, 21.074], [1.332, 4.227, 19.197], [9.077, 2.362, 22.462], [10.359, 4.977, 13.334], [10.472, 0.494, 17.365], [4.978, 0.613, 22.893], [2.629, 2.31, 18.679], [7.785, 0.614, 22.826], [10.225, 0.612, 22.89], [0.108, 7.628, 17.585], [6.64, 7.995, 14.369], [7.788, 4.115, 22.839], [9.194, 7.635, 19.079], [6.408, 0.613, 21.361], [7.819, 2.37, 20.878], [7.991, 9.361, 18.813], [0.048, 5.864, 21.078], [10.23, 4.111, 22.892], [9.207, 0.547, 18.983], [1.162, 0.613, 21.369], [9.077, 5.86, 22.464], [6.793, 6.098, 17.253], [6.18, 2.38, 17.436], [6.411, 7.613, 21.36], [1.141, 4.307, 15.026], [2.725, 5.863, 18.644], [0.624, 8.742, 13.515], [3.855, 0.7, 18.87], [2.57, 2.359, 20.887], [8.18, 5.826, 18.775], [5.292, 2.364, 21.073], [7.849, 2.165, 18.68], [6.675, 4.25, 19.14], [10.433, 2.921, 11.904], [0.002, 10.318, 13.862], [1.608, 2.422, 15.468], [0.133, 3.654, 18.377], [0.786, 2.473, 17.531], [1.263, 9.344, 17.322], [6.483, 0.682, 15.22], [5.034, 0.679, 17.072], [1.568, 6.474, 14.057], [7.647, 2.469, 15.217], [10.322, 0.444, 12.46], [8.072, 5.604, 15.446], [1.614, 5.728, 15.43], [3.826, 3.997, 18.614], [9.048, 3.884, 14.577], [6.485, 4.192, 15.568], [9.725, 8.196, 13.966], [9.093, 9.563, 14.32]]}, "structure_after_r2SCAN": {"cell_angstrom": [10.5, 10.5, 28.0], "elements": "O O O O O O O O Si O Si O O O Si O Si O O Si O Si O O Si Si Si O O O Si O O O Si O Si O O O Si O O O O O O O O Si Si Si Si O Si O O O O Si O O Si O Si O Si O O O Si Si Hf O O Hf Hf O O O O Hf O O O O O Hf O Hf O O O O Hf O O Hf O Hf O Hf O O O O O O Hf O O O O Hf Hf Hf O Hf O O Hf O O O Hf O Hf O O O Hf Hf O O Hf O Hf O O O Hf O Hf O O Be In Be O O O In O In O In Be O O O Be O", "tags": "001010101101101100101000000111100101010101101000101000101111001110101011212122221212212111121121211212122211222212112122112122122122112111121211111111111111111111", "positions_angstrom": [[5.346, 7.885, 5.425], [6.791, 5.822, 5.826], [7.907, 1.741, 12.302], [0.037, 2.566, 6.641], [6.065, 6.175, 12.028], [3.437, 4.273, 8.06], [8.533, 5.142, 12.055], [1.665, 0.792, 5.673], [6.334, 7.662, 12.604], [6.667, 1.817, 9.97], [1.586, 2.216, 6.435], [7.253, 4.946, 9.816], [9.269, 7.778, 9.828], [2.336, 8.826, 7.171], [7.872, 0.902, 9.398], [1.67, 3.348, 9.832], [7.77, 0.373, 6.274], [4.191, 5.452, 5.802], [6.258, 3.7, 11.856], [1.474, 7.513, 7.648], [5.147, 1.437, 12.085], [8.383, 5.905, 6.095], [7.542, 0.557, 7.869], [5.347, 9.317, 7.622], [9.937, 8.491, 5.885], [5.214, 8.133, 8.736], [2.143, 9.734, 5.81], [1.483, 4.673, 12.132], [5.159, 8.678, 12.141], [4.006, 8.277, 9.769], [9.448, 1.557, 11.611], [5.153, 6.782, 7.821], [8.458, 3.424, 7.96], [2.673, 7.972, 12.024], [2.932, 2.97, 8.875], [3.342, 10.366, 11.139], [5.375, 6.476, 6.224], [9.32, 6.661, 14.156], [8.534, 5.994, 7.72], [0.311, 6.812, 11.666], [9.028, 3.075, 6.462], [9.02, 5.841, 16.762], [9.912, 5.212, 9.64], [8.937, 9.77, 5.975], [7.734, 8.111, 11.913], [9.098, 7.178, 5.348], [3.725, 9.862, 5.369], [1.899, 6.135, 6.868], [9.24, 1.594, 9.972], [8.52, 4.809, 8.831], [3.795, 8.827, 11.284], [2.922, 4.879, 6.629], [5.168, 9.394, 5.993], [10.449, 7.977, 7.34], [7.91, 8.447, 10.34], [0.84, 8.941, 5.106], [6.602, 7.957, 9.539], [2.501, 2.178, 12.045], [7.902, 10.029, 10.222], [1.347, 7.51, 12.779], [6.382, 10.398, 5.56], [2.355, 1.893, 7.822], [10.46, 6.702, 10.068], [3.962, 2.194, 9.858], [6.492, 2.154, 11.54], [8.192, 1.866, 5.766], [3.732, 1.42, 11.285], [2.261, 3.598, 5.837], [1.308, 7.132, 9.231], [8.988, 4.465, 5.611], [1.43, 3.28, 11.428], [7.081, 5.028, 11.446], [3.415, 2.159, 22.07], [8.318, 1.324, 16.416], [2.126, 3.912, 22.44], [4.91, 7.464, 17.301], [0.75, 3.911, 20.97], [-0.372, 9.161, 20.674], [7.408, 5.654, 20.479], [7.402, 9.156, 20.479], [8.845, 9.054, 16.646], [3.412, 9.159, 22.071], [8.771, 3.668, 18.278], [4.881, 5.66, 20.672], [4.566, 7.409, 22.491], [6.29, 9.005, 16.839], [2.154, 9.159, 20.487], [5.176, 4.144, 17.019], [3.034, 1.88, 16.286], [7.305, 9.461, 15.147], [0.98, 0.392, 18.764], [7.372, 7.408, 22.432], [3.746, 9.078, 16.747], [3.471, 7.418, 18.68], [0.749, 7.412, 20.972], [6.226, 7.441, 18.869], [2.121, 0.409, 22.442], [2.373, 9.23, 18.345], [0.966, 7.331, 18.844], [3.418, 5.659, 22.068], [6.29, 0.312, 18.828], [6.001, 3.911, 20.965], [0.232, 0.591, 14.946], [9.812, 7.412, 22.495], [4.568, 3.91, 22.492], [2.124, 7.412, 22.443], [3.886, 5.766, 16.756], [1.262, 6.086, 16.652], [8.66, 9.159, 22.063], [2.158, 5.663, 20.486], [-0.37, 2.161, 20.674], [4.876, 9.161, 20.675], [0.943, 4.037, 18.811], [8.662, 2.16, 22.064], [10.211, 4.947, 13.208], [10.14, 0.304, 17.021], [4.564, 0.41, 22.494], [2.284, 2.125, 18.305], [7.371, 0.412, 22.428], [9.811, 0.41, 22.492], [-0.269, 7.413, 17.237], [6.536, 7.747, 14.222], [7.374, 3.912, 22.441], [8.802, 7.435, 18.711], [5.994, 0.411, 20.962], [7.404, 2.168, 20.48], [7.602, 9.155, 18.446], [-0.367, 5.662, 20.679], [9.815, 3.909, 22.494], [8.821, 0.35, 18.616], [0.747, 0.411, 20.97], [8.662, 5.658, 22.066], [6.428, 5.911, 16.858], [5.844, 2.195, 17.047], [5.996, 7.411, 20.962], [1.003, 4.188, 14.756], [2.382, 5.656, 18.305], [0.489, 8.702, 13.419], [3.47, 0.497, 18.487], [2.156, 2.157, 20.488], [7.793, 5.61, 18.398], [4.878, 2.161, 20.674], [7.485, 1.954, 18.295], [6.279, 4.076, 18.738], [10.366, 2.904, 11.89], [-0.195, 10.218, 13.635], [1.358, 2.262, 15.123], [-0.236, 3.469, 17.967], [0.44, 2.29, 17.142], [0.886, 9.129, 16.94], [6.197, 0.542, 14.817], [4.718, 0.473, 16.712], [1.52, 6.446, 13.95], [7.402, 2.343, 14.823], [10.236, 0.367, 12.228], [7.742, 5.528, 15.079], [1.498, 5.583, 15.212], [3.471, 3.808, 18.256], [8.856, 3.817, 14.352], [6.205, 4.025, 15.17], [9.549, 8.131, 13.749], [8.853, 9.49, 13.989]]}, "run_times": ["melt and quench of 2 cells with the learned potential PET-MAD, 64 runs (162 atoms): 2,107 to 5,176 s each on 4 vCPUs (AMD EPYC, Intel Xeon).", "r²SCAN relaxation, 128 runs (162 atoms): 114 to 849 s each on 16 vCPUs (AMD EPYC, Intel Xeon).", "HSE06 single point, 4 runs (162 atoms): 663 to 802 s each on 16 vCPUs (Intel Xeon)."]}